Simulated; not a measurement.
{"formula": "CuBr", "space_group": "F-43m", "property": "the electronic permittivity and Born charges in a chosen functional, on the same structure", "method": {"name": "the electrons' response, starting from the crystal as relaxed in r²SCAN", "program": "our DFT code", "settings": {"functional": "r2scan"}, "run_in": "r²SCAN", "as_run": ["Our DFT code calculated the response to a field by perturbation theory in r²SCAN, on the structure from r²SCAN."], "by_quantity": ["birefringence: r²SCAN, on the structure from r²SCAN, of the electrons alone, at long wavelengths; in size", "electronic permittivity: r²SCAN, on the structure from r²SCAN", "refractive index: r²SCAN, on the structure from r²SCAN, of the electrons alone, at long wavelengths"], "in_general": "Perturbation theory in the chosen functional, with no U, gives the electrons' response to a uniform field, with local fields and exchange and correlation. The structure and magnetic order stay the ground state's, so a difference between functionals is the electrons' alone. Against about 20 crystals' measurements, the mean permittivity in PBEsol was typically 10% high, in r²SCAN 4% high and in HSE06 2% off, more at narrow gaps. Our DFT code, or in a repeat VASP, gives the permittivity and the Born charges, and our own scripts impose the crystal's symmetry and the charges' sum rule, and take square roots for the indices."}, "notes": ["Our DFT code calculated the response to a field by perturbation theory in r²SCAN, on the structure from r²SCAN."], "structure": {"cell": {"a": 5.656}, "sites": [["Cu", "4a", 0, 0, 0], ["Br", "4c", 0.25, 0.25, 0.25]], "relaxed_in": "r²SCAN", "starting_structure": "a measured one from the Crystallography Open Database"}, "values": {"electronic_permittivity_in_r²SCAN": 5.1, "refractive_index_in_r²SCAN": 2.257, "birefringence_in_r²SCAN": 0}, "notes_on_the_results": {"notes": ["Electronic permittivity ε∞, with the ions held: 5.10. Well below the gap and above the vibrations, the mean gives a refractive index of 2.257.", "Born charges in e, as means over directions: Cu +1.11, Br −1.11."]}, "run_times": {"this_calculation": ["Our DFT code, r²SCAN single point (2 atoms, 8×8×8 k-mesh): 3 s on 4 vCPUs (Intel Xeon).", "Our DFT code, r²SCAN DFPT permittivity and Born charges with their ground state (2 atoms, 8×8×8 k-mesh, 8×8×8 k-mesh for the field's response in a reduced basis): 91 s on 4 vCPUs (Intel Xeon).", "Together these used 6.3 vCPU-minutes."]}}